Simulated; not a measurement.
{"formula": "NiPt6In", "space_group": "P4/mmm", "property": "altermagnetism and spin splitting", "method": {"name": "r²SCAN", "program": "dft", "known_error": "Its classing of a given order agreed with a second analysis for all 137 antiferromagnets in our tests, so it is as sure as the calculated order and structure."}, "notes": ["The values leave out spin–orbit coupling.", "The remaining notes are on the crystal's structure and ground state.", "r²SCAN can give a metal moments that are too large, or that the real one lacks, and can choose the wrong order."], "caution": "The crystal's structure or ground state is in some doubt; see the notes after the results.", "values": {"is_altermagnet": false, "largest_spin_moment_within_a_sphere_μB": 1.2}, "structure": {"cell": {"a": 3.945, "c": 7.862}, "sites": [["Ni", "1a", 0, 0, 0], ["Pt", "1c", 0.5, 0.5, 0], ["Pt", "1d", 0.5, 0.5, 0.5], ["Pt", "4i", 0, 0.5, 0.2379], ["In", "1b", 0, 0, 0.5]], "relaxed_in": "r²SCAN", "starting_structure": "a calculated one from the Alexandria database"}, "ground_state": {"method": "r²SCAN", "program": "dft", "energy_above_hull_meV_per_atom": 29, "magnetic_order": "antiferromagnetic", "kind_of_order_is_decided_in_this_method": false}, "notes_on_the_results": {"notes": ["In the calculated order, spins are opposed in 3/4 of the Ni–Ni pairs at 3.95 Å and in half at 5.58 Å. The real crystal's pattern can be another.", "It isn't an altermagnet, since a translation takes one spin's atoms to the other's, which makes the two spins' bands the same at every k-point. None of the orders that were searched is one.", "The remaining notes are on the crystal's structure and ground state.", "The magnetic order is undecided, since the lowest states are too close to rank with confidence.", "In its magnetic order, a distortion strains the crystal by up to 0.3% and shifts atoms by up to 0.02 Å, which is averaged out in the structure that is given."]}}